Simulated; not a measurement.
{"material": "amorphous SiO₂/largely crystalline HfO₂ with an oxide layer of 50% Ag and 50% Sn", "family": "dipole layers between amorphous silica and largely crystalline hafnia", "design": {"dopant": "Ag", "codopant": "Sn", "share": 50}, "added_cations_1e14_per_cm2": {"Ag": 3.63, "Sn": 3.63}, "method": "Learned potentials made this structure. NEP89 quenched the two films, and PET-MAD relaxed them, and then, with every mass set to 25 u, melted the middle of the stack at 5000 K, held it at 3200 K for 4.5 ps, cooled it to 1400 K in 9 ps and then to 100 K, and relaxed it. r²SCAN at 500 eV (PAW, Γ point, dipole correction) then relaxed it for up to 12 steps, towards 0.12 eV/Å. Atoms tagged 0 stayed where the potentials put them, and those tagged 2 moved as one body. The undoped stacks' and crystalline oxides' values were calculated beforehand in the DFT code, with the same PAW files. A threshold shift is the vacuum step of a blank, which is the same stack with a layer of HfO₂, less this stack's.", "check_against_measurements": "This method missed its check: for six elements, differences between mean shifts were 0.32 V off, where 0.25 was allowed and predicting no change gives 0.44. That supports a large change's direction, and not its size. The other quantities are unchecked. No measured shift was compared for Ag. No measured shift was compared for Sn.", "limits": "There is no silicon channel, gate metal or fixed charge, and the layer was put at the interface by hand. The potentials have no explicit long-range electrostatics. PET-MAD's energies favour large dipoles more than r²SCAN's do, so it probably exaggerates differences between layers. The slab's free faces can set its gap. The melt's height is fixed by an assumed volume for each oxide, which the added thickness mostly repeats.", "note": "This is one small glass. Its step scatters from glass to glass by 0.6 to 1.2 V, depending on the layer, so only the mean of many is a prediction. A state's shares are as the DFT code divides it among the atoms, and another division would give other shares.", "zero_of_the_shifts": "The blank only adds HfO₂ to HfO₂, which should shift nothing, yet its vacuum step lies 0.26 ± 0.05 V from that of the stack with no layer, for an unknown cause. So the zero of these shifts is unsure by about that much, and those from the blank were mostly more negative than the measured ones.", "threshold_shift_of_all_cells_V": {"mean": -0.548, "standard_error": 0.089, "cells": 108, "mean_from_the_stack_with_no_layer": -0.274}, "left_out_of_the_mean_because": "the gap was under 0.2 eV", "r2SCAN": {"vacuum_step_hafnia_less_silica_eV": -0.828, "slab_gap_eV": 0.021, "highest_filled_state_shares": {"Si": 0.03, "O": 0.49, "Hf": 0.0, "Sn": 0.46, "Ag": 0.02}, "lowest_empty_state_shares": {"Si": 0.0, "O": 0.56, "Hf": 0.02, "Sn": 0.02, "Ag": 0.38}, "threshold_shift_V": -0.439, "largest_force_left_eV_per_angstrom": 0.351, "dopants": {"Ag": {"effective_coordination_number": 3.36, "oxygen_bond_angstrom": 2.286, "share_of_its_oxygens_on_Si": 0.55, "share_of_its_oxygens_on_Hf": 0.45}, "Sn": {"effective_coordination_number": 4.37, "oxygen_bond_angstrom": 2.027, "share_of_its_oxygens_on_Si": 0.73, "share_of_its_oxygens_on_Hf": 0.2}}, "Si_O_Si_bridges": 38, "oxygens_on_one_Si": 20, "O_O_bonds": 0}, "structure_from_the_learned_potentials": {"cell_angstrom": [10.5, 10.5, 29.0], "elements": "Si O Si O O O O O O Si O O Si O O O Si O O O Si O O O Si O O O O O Si O Si Si Si Si Si Si O O O O O Si Si O O O Si O O Si O Si Si O O Si O Si O O O O Si O O O O O Si O O O O Hf O O O O Hf O O Hf O Hf Hf O O O O O Hf O Hf O Hf O Hf Hf Hf O Hf O Hf O Hf O Hf O O Hf O O Hf O Hf O O O O O O Hf Hf Hf Hf O O O O Hf O O O O O O O O O Hf O O O O Sn Sn O Ag Ag O O O Sn O O Ag O Sn O Ag", "tags": "110101100111101110000000111110101111000111001001001010011001101110010001122221121222121211112112111212122211222112112211121112211222222211112212111111111111111111", "positions_angstrom": [[3.332, 3.758, 18.123], [9.512, 10.267, 10.798], [9.562, 9.841, 6.492], [0.359, 6.54, 20.171], [8.583, 8.67, 5.884], [7.099, 1.258, 17.821], [4.032, 5.422, 9.903], [3.155, 3.699, 8.048], [9.185, 4.072, 5.788], [6.089, 7.223, 12.161], [1.672, 10.246, 13.163], [5.076, 0.766, 15.116], [7.352, 7.442, 9.646], [2.905, 9.26, 7.78], [6.069, 2.406, 13.171], [5.896, 3.515, 9.952], [2.62, 0.587, 12.143], [1.441, 1.63, 7.483], [7.373, 2.01, 5.967], [2.531, 6.176, 7.497], [7.741, 3.559, 6.419], [5.068, 5.57, 7.777], [2.299, 7.861, 5.557], [6.284, 1.317, 8.239], [5.465, 1.004, 13.517], [1.529, 3.158, 9.808], [8.835, 7.703, 10.24], [9.039, 9.4, 14.099], [7.819, 1.771, 10.288], [8.574, 0.166, 7.509], [8.096, 0.228, 13.911], [7.752, 3.458, 8.074], [2.963, 3.431, 15.251], [6.93, 2.529, 9.161], [5.64, 5.09, 10.278], [9.026, 1.251, 11.221], [7.122, 0.737, 6.982], [2.515, 6.272, 5.88], [0.587, 4.054, 7.503], [7.427, 5.854, 15.245], [5.697, 5.653, 11.816], [4.911, 7.87, 13.053], [2.121, 0.061, 5.579], [1.067, 1.28, 5.914], [3.99, 7.584, 14.369], [4.037, 5.784, 5.403], [10.129, 0.573, 5.58], [2.014, 2.133, 12.216], [3.575, 5.255, 8.332], [0.416, 9.106, 7.004], [3.786, 8.876, 15.268], [7.108, 8.424, 6.583], [2.574, 0.121, 10.617], [5.492, 5.781, 6.217], [1.964, 9.177, 6.454], [6.265, 8.034, 10.735], [2.321, 4.993, 18.316], [1.657, 3.068, 8.219], [7.347, 8.009, 8.143], [1.053, 3.059, 11.325], [6.941, 5.862, 9.611], [6.373, 9.893, 6.424], [4.48, 6.275, 15.124], [2.424, 7.206, 13.714], [10.06, 8.712, 10.697], [0.985, 2.749, 5.205], [1.237, 5.369, 5.332], [10.068, 2.485, 11.183], [6.233, 7.219, 5.951], [6.572, 4.59, 5.891], [0.334, 4.105, 5.902], [7.534, 7.249, 12.897], [6.855, 3.608, 16.662], [2.27, 8.149, 21.974], [0.507, 3.216, 23.789], [4.019, 7.036, 22.261], [5.765, 5.629, 21.775], [9.525, 3.867, 18.317], [0.734, 8.581, 9.647], [7.523, 0.409, 23.726], [5.857, 0.691, 19.448], [4.015, 3.22, 23.788], [0.514, 0.407, 23.732], [4.013, 1.785, 22.263], [4.66, 3.977, 18.996], [0.519, 7.033, 22.268], [8.62, 2.641, 17.022], [7.511, 3.219, 23.785], [9.007, 6.544, 17.917], [3.613, 3.929, 13.822], [9.875, 1.113, 17.71], [1.074, 9.624, 15.696], [9.262, 4.368, 23.363], [7.229, 8.589, 16.246], [5.812, 5.438, 19.716], [2.258, 0.372, 21.778], [9.423, 0.546, 19.556], [7.418, 4.373, 19.871], [6.402, 10.499, 16.515], [2.261, 4.368, 23.363], [2.132, 0.936, 19.556], [5.763, 2.9, 21.968], [0.54, 9.229, 17.701], [4.012, 5.66, 23.729], [0.509, 1.782, 22.26], [4.026, 8.468, 23.789], [7.566, 7.893, 18.304], [0.441, 1.834, 20.185], [5.764, 4.37, 23.357], [7.519, 8.468, 23.787], [5.77, 8.152, 21.966], [5.882, 5.211, 16.253], [0.688, 9.89, 19.635], [9.262, 5.628, 21.782], [2.194, 6.548, 19.437], [2.505, 2.427, 18.259], [9.272, 9.621, 23.358], [9.273, 8.15, 21.974], [4.083, 6.776, 20.126], [1.618, 4.425, 15.227], [6.295, 9.389, 18.838], [0.524, 8.465, 23.795], [10.161, 7.106, 14.753], [3.215, 0.11, 16.095], [9.123, 5.368, 19.562], [7.514, 1.784, 22.257], [5.772, 9.618, 23.358], [7.491, 6.929, 20.099], [6.054, 6.35, 17.866], [5.767, 0.376, 21.775], [7.51, 5.661, 23.735], [7.519, 7.035, 22.262], [4.016, 0.409, 23.731], [2.26, 2.896, 21.977], [9.268, 0.375, 21.771], [2.256, 5.624, 21.779], [9.414, 3.281, 15.323], [1.659, 7.686, 17.946], [4.052, 1.314, 20.162], [4.134, 0.579, 12.701], [0.513, 5.657, 23.74], [2.271, 9.618, 23.363], [7.604, 1.371, 20.2], [9.261, 2.903, 21.969], [7.909, 0.894, 15.372], [8.793, 1.204, 12.833], [2.168, 5.245, 13.503], [2.74, 8.789, 9.723], [9.06, 9.246, 18.469], [0.305, 1.7, 14.78], [9.451, 5.904, 12.283], [2.565, 1.88, 15.325], [2.202, 10.403, 17.802], [0.032, 8.094, 12.137], [0.626, 8.735, 13.949], [6.63, 10.286, 13.36], [4.666, 0.346, 17.509], [7.67, 3.525, 14.036], [0.994, 4.569, 12.047], [8.2, 7.581, 14.764], [3.925, 3.863, 16.521], [10.313, 5.246, 16.466]]}, "structure_after_r2SCAN": {"cell_angstrom": [10.5, 10.5, 29.0], "elements": "Si O Si O O O O O O Si O O Si O O O Si O O O Si O O O Si O O O O O Si O Si Si Si Si Si Si O O O O O Si Si O O O Si O O Si O Si Si O O Si O Si O O O O Si O O O O O Si O O O O Hf O O O O Hf O O Hf O Hf Hf O O O O O Hf O Hf O Hf O Hf Hf Hf O Hf O Hf O Hf O Hf O O Hf O O Hf O Hf O O O O O O Hf Hf Hf Hf O O O O Hf O O O O O O O O O Hf O O O O Sn Sn O Ag Ag O O O Sn O O Ag O Sn O Ag", "tags": "110101100111101110000000111110101111000111001001001010011001101110010001122221121222121211112112111212122211222112112211121112211222222211112212111111111111111111", "positions_angstrom": [[3.168, 3.547, 18.179], [9.422, 10.314, 10.789], [9.562, 9.841, 6.492], [0.326, 6.527, 20.114], [8.583, 8.67, 5.884], [6.417, 1.294, 17.713], [3.995, 5.425, 9.901], [3.155, 3.699, 8.048], [9.185, 4.072, 5.788], [5.842, 7.229, 12.042], [1.621, 10.17, 13.558], [4.576, 0.995, 15.08], [7.224, 7.43, 9.627], [2.905, 9.26, 7.78], [5.866, 2.299, 12.999], [5.825, 3.501, 9.906], [2.38, 0.422, 12.287], [1.441, 1.63, 7.483], [7.373, 2.01, 5.967], [2.531, 6.176, 7.497], [7.741, 3.559, 6.419], [5.068, 5.57, 7.777], [2.299, 7.861, 5.557], [6.284, 1.317, 8.239], [5.155, 1.008, 13.526], [1.465, 3.038, 9.811], [8.625, 7.75, 10.351], [8.827, 9.453, 14.229], [7.754, 1.813, 10.296], [8.574, 0.166, 7.509], [7.893, 0.309, 14.049], [7.752, 3.458, 8.074], [2.607, 3.296, 15.331], [6.897, 2.54, 9.144], [5.593, 5.062, 10.26], [8.911, 1.272, 11.263], [7.122, 0.737, 6.982], [2.515, 6.272, 5.88], [0.587, 4.054, 7.503], [6.882, 5.99, 15.13], [5.644, 5.602, 11.808], [4.553, 7.784, 12.827], [2.121, 0.061, 5.579], [1.067, 1.28, 5.914], [3.646, 7.554, 14.154], [4.037, 5.784, 5.403], [10.129, 0.573, 5.58], [1.842, 1.978, 12.259], [3.575, 5.255, 8.332], [0.416, 9.106, 7.004], [3.67, 8.821, 15.082], [7.108, 8.424, 6.583], [2.102, -0.18, 10.834], [5.492, 5.781, 6.217], [1.964, 9.177, 6.454], [6.004, 7.982, 10.588], [2.011, 4.585, 18.578], [1.657, 3.068, 8.219], [7.347, 8.009, 8.143], [0.992, 2.985, 11.342], [6.901, 5.833, 9.614], [6.373, 9.893, 6.424], [3.981, 6.13, 14.848], [2.079, 7.163, 13.579], [9.892, 8.745, 10.677], [0.985, 2.749, 5.205], [1.237, 5.369, 5.332], [9.963, 2.498, 11.293], [6.233, 7.219, 5.951], [6.572, 4.59, 5.891], [0.334, 4.105, 5.902], [7.237, 7.472, 12.808], [6.321, 3.701, 16.545], [2.266, 8.032, 21.941], [0.503, 3.098, 23.756], [4.015, 6.918, 22.228], [5.761, 5.512, 21.742], [9.121, 4.261, 17.867], [0.488, 8.452, 9.566], [7.52, 0.291, 23.693], [5.811, 0.566, 19.542], [4.011, 3.102, 23.754], [0.51, 0.289, 23.699], [4.009, 1.667, 22.229], [4.528, 3.989, 18.948], [0.515, 6.915, 22.234], [8.02, 2.68, 16.946], [7.507, 3.101, 23.752], [9.304, 6.935, 17.817], [3.408, 3.627, 13.93], [9.33, 1.525, 17.888], [0.868, 8.985, 15.828], [9.258, 4.251, 23.329], [6.915, 8.657, 16.223], [5.787, 5.343, 19.664], [2.254, 0.255, 21.744], [9.397, 0.486, 19.54], [7.455, 4.313, 19.778], [5.832, 10.508, 16.333], [2.257, 4.25, 23.329], [2.096, 0.606, 19.491], [5.759, 2.783, 21.934], [0.391, 8.615, 17.916], [4.008, 5.542, 23.695], [0.505, 1.665, 22.227], [4.022, 8.35, 23.756], [7.414, 8.008, 18.199], [0.524, 1.646, 20.115], [5.76, 4.252, 23.323], [7.515, 8.351, 23.754], [5.766, 8.035, 21.932], [5.406, 5.312, 16.219], [0.548, 9.596, 19.683], [9.258, 5.511, 21.748], [2.226, 6.223, 19.561], [2.608, 2.083, 18.223], [9.268, 9.503, 23.325], [9.269, 8.033, 21.941], [4.118, 6.617, 20.116], [1.33, 4.378, 15.162], [6.125, 9.25, 18.945], [0.52, 8.348, 23.761], [9.657, 6.922, 14.556], [2.646, -0.137, 15.973], [9.071, 5.494, 19.516], [7.511, 1.667, 22.223], [5.768, 9.5, 23.324], [7.558, 6.867, 19.954], [5.986, 6.341, 17.831], [5.763, 0.258, 21.742], [7.506, 5.543, 23.701], [7.515, 6.918, 22.228], [4.012, 0.291, 23.698], [2.256, 2.779, 21.944], [9.264, 0.258, 21.738], [2.252, 5.507, 21.746], [8.862, 3.579, 15.276], [1.954, 7.462, 18.099], [4.005, 1.146, 20.13], [3.975, 0.415, 12.595], [0.509, 5.54, 23.706], [2.267, 9.5, 23.33], [7.57, 1.276, 20.133], [9.258, 2.785, 21.936], [7.716, 1.079, 15.463], [8.517, 1.156, 12.84], [2.183, 5.142, 13.521], [2.488, 8.679, 9.68], [8.878, 9.368, 18.37], [-0.096, 2.066, 15.16], [9.361, 5.938, 12.252], [2.057, 1.791, 15.484], [1.586, 10.314, 17.655], [-0.118, 8.175, 12.124], [0.352, 8.592, 13.977], [6.355, 10.28, 13.768], [4.178, -0.278, 17.297], [7.161, 3.704, 13.892], [1.036, 4.507, 12.022], [7.791, 7.676, 14.674], [3.551, 3.851, 16.565], [9.563, 5.406, 16.224]]}, "run_times": ["melt and quench of 2 cells with the learned potential PET-MAD, 64 runs (162 atoms): 2,588 to 4,811 s each on 4 vCPUs (AMD EPYC, Intel Xeon).", "r²SCAN relaxation, 127 runs (162 atoms): 123 to 1,212 s each on 16 vCPUs (AMD EPYC, Intel Xeon).", "HSE06 single point, 3 runs (162 atoms): 427 to 565 s each on 16 vCPUs (AMD EPYC)."]}